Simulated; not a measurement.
{"series": "S in place of Ir at the grain boundaries of IrAl (CsCl type)", "what_changes": "the boundary", "about": "These values are gathered from the members' own records, and the series may have further members that aren't given here. A pair of members is compared in the methods that have both. The methods disagree on it if two put it in opposite orders, each by more than any stated margin, and it's otherwise too close to tell if one is within that margin. Signs are counted likewise. A percentage is null where the mean size is within the margin. Agreement between methods doesn't show that they're right.", "quantities": [{"quantity": "segregation energy, in eV: the guest's lowest form at the boundary less its lowest in the bulk, so negative where it's bound", "methods_and_checks": ["r²SCAN relaxations, from a learned potential's search, with the other methods as single points on those structures, scaled to their own lattices. They're at 0 K, with one guest in a small periodic cell. A guest is kept to its named sort of site, in the bulk too, though it may prefer another. In our tests on 6 cases in conducting compounds, twice the area moved the lowest segregation energy by 0.03 eV on average (3% of the mean size, and at most 0.05 eV), and the change in the work of separation by 0.02 eV on average (2% of the mean size, and at most 0.03 eV). Harder searches on other potentials found a form over 0.05 eV lower, in the bulk or at the boundary, in 1 of 20 random cases, and on the faces in 1 of 20. The wider cells were of NiAl, RuAl and TiN, the searches were in those, ZrN and TaN, and neither had a silicide or an antisite. The perfect crystal's energy, from which a segregation energy counts, is corrected to a cell of 432 sites, by r²SCAN's change there, in every method. Too few measurements could be compared to pass or fail our segregation energies in conducting compounds. Against the only one, a loosely measured free energy in NiAl, r²SCAN bound the guest too strongly, by 438% of the measured size."], "members": [{"member": "Σ3 (112)[1-10] symmetric tilt boundary", "r²SCAN": -1.17, "PBEsol": -1.0, "RPBE": -0.97}, {"member": "Σ5 (310)[001] symmetric tilt boundary", "r²SCAN": -1.89, "PBEsol": -1.69, "RPBE": -1.55}, {"member": "Σ3 (111)[1-10] symmetric tilt boundary", "r²SCAN": -2.34, "PBEsol": -2.01, "RPBE": -1.99}], "agreement": {"margin": 0.05, "all methods": {"on_each_member's_sign": {"agree": 3, "disagree": 0}, "on_each_pair's_order": {"agree": 3, "disagree": 0}}, "PBEsol against r²SCAN": {"on_each_member's_sign": {"agree": 3, "disagree": 0}, "on_each_pair's_order": {"agree": 3, "disagree": 0}, "mean_difference": 0.233, "mean_absolute_difference_as_percent_of_the_mean_size": 13.0, "mean_absolute_difference_in_changes_between_members_as_percent_of_their_mean_size": 13.7}, "RPBE against r²SCAN": {"on_each_member's_sign": {"agree": 3, "disagree": 0}, "on_each_pair's_order": {"agree": 3, "disagree": 0}, "mean_difference": 0.297, "mean_absolute_difference_as_percent_of_the_mean_size": 16.5, "mean_absolute_difference_in_changes_between_members_as_percent_of_their_mean_size": 12.8}}}, {"quantity": "change in the ideal work of separation, in eV for each guest, when the boundary is parted into two free faces, with the guest in its lowest form on or just under either face", "methods_and_checks": ["r²SCAN relaxations, from a learned potential's search, with the other methods as single points on those structures, scaled to their own lattices. They're at 0 K, with one guest in a small periodic cell. A guest is kept to its named sort of site, in the bulk too, though it may prefer another. In our tests on 6 cases in conducting compounds, twice the area moved the lowest segregation energy by 0.03 eV on average (3% of the mean size, and at most 0.05 eV), and the change in the work of separation by 0.02 eV on average (2% of the mean size, and at most 0.03 eV). Harder searches on other potentials found a form over 0.05 eV lower, in the bulk or at the boundary, in 1 of 20 random cases, and on the faces in 1 of 20. The wider cells were of NiAl, RuAl and TiN, the searches were in those, ZrN and TaN, and neither had a silicide or an antisite. Too few measurements could be compared to pass or fail our changes to cohesion in conducting compounds. r²SCAN had the right sign for 0 of 2 guests that mechanical tests find to strengthen NiAl's boundaries, or for 2 of 2 with the guest left where the cut finds it. No other compound was checked."], "members": [{"member": "Σ3 (112)[1-10] symmetric tilt boundary", "r²SCAN": -3.69, "PBEsol": -3.42, "RPBE": -3.24}, {"member": "Σ5 (310)[001] symmetric tilt boundary", "note": "A form on the faces that relaxed about 0.4 eV lower isn't counted, since in it the guest and another defect lie apart.", "r²SCAN": -2.11, "PBEsol": -1.76, "RPBE": -2.03}, {"member": "Σ3 (111)[1-10] symmetric tilt boundary", "note": "So its faces are metastable, and the value of a guest that disturbs them is unsure by up to about 0.3 eV.", "r²SCAN": -3.77, "PBEsol": -3.7, "RPBE": -3.36}], "agreement": {"margin": 0.05, "all methods": {"on_each_member's_sign": {"agree": 3, "disagree": 0}, "on_each_pair's_order": {"agree": 3, "disagree": 0}}, "PBEsol against r²SCAN": {"on_each_member's_sign": {"agree": 3, "disagree": 0}, "on_each_pair's_order": {"agree": 3, "disagree": 0}, "mean_difference": 0.23, "mean_absolute_difference_as_percent_of_the_mean_size": 7.2, "mean_absolute_difference_in_changes_between_members_as_percent_of_their_mean_size": 16.9}, "RPBE against r²SCAN": {"on_each_member's_sign": {"agree": 3, "disagree": 0}, "on_each_pair's_order": {"agree": 3, "disagree": 0}, "mean_difference": 0.313, "mean_absolute_difference_as_percent_of_the_mean_size": 9.8, "mean_absolute_difference_in_changes_between_members_as_percent_of_their_mean_size": 22.3}}}]}